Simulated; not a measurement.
{"formula": "BaSr2ZnO4", "space_group": "Cmcm", "property": "band gap under pressure", "method": {"name": "r²SCAN, from cells of slightly less and more volume with the shape and atoms relaxed, at 0 K", "program": "dft", "known_error": "In our tests of r²SCAN on nine mostly stiff crystals without moments, the gap's dE/d ln V was on average 1.0 eV from the measured one and its dE/dP 7 meV per GPa, though a soft crystal's error per GPa can be many times that."}, "notes": ["The remaining notes are on the crystal's structure and ground state.", "The gap in r²SCAN is typically 20 to 30% too narrow, by our tests."], "values": {"gap_slope_with_pressure_meV_per_GPa": 41.5, "gap_slope_with_log_volume_eV": -3.74, "least_direct_gap_slope_with_log_volume_eV": -4.38, "hydrostatic_bulk_modulus_GPa": 90.1}, "structure": {"cell": {"a": 3.58, "b": 12.109, "c": 12.345}, "sites": [["Ba", "4c", 0, 0.1059, 0.25], ["Sr", "8f", 0, 0.369, 0.0459], ["Zn", "4c", 0, 0.8335, 0.25], ["O", "4a", 0, 0, 0], ["O", "4c", 0, 0.4218, 0.25], ["O", "8f", 0, 0.2658, 0.6264]], "relaxed_in": "r²SCAN", "starting_structure": "a calculated one from the Alexandria database"}, "ground_state": {"method": "r²SCAN", "program": "dft", "energy_above_hull_meV_per_atom": 23, "band_gap_eV": 3.35, "magnetic_order": "none"}, "notes_on_the_results": {"notes": ["With 2% less and more volume (steps of 0.02 in ln V), and the shape and atoms relaxed, the pressure changes by +1.88 and −1.72 GPa, which is a bulk modulus of 90.1 GPa. Each 1% of volume changes a by 0.33%, b by 0.31% and c by 0.36%.", "The r²SCAN gap changes by +74 meV when squeezed and by −76 meV when stretched, so dE/d ln V is −3.74 eV and dE/dP is 41.5 meV per GPa.", "The least direct gap changes by +87 meV when squeezed and by −88 meV when stretched, so its dE/d ln V is −4.38 eV and its dE/dP is 48.6 meV per GPa."]}, "run_times": {"this_property": ["r²SCAN relaxation in a fixed cell, 6 runs (16 atoms, 225 k-points): from 12 s (1 step) to 21 s (4 steps) on 16 vCPUs (AMD EPYC), summing to 1.7 min.", "r²SCAN single point with band energies, 3 runs (16 atoms, 48 k-points, bands at 32 k-points): 16 to 17 s each on 4 vCPUs (AMD EPYC), summing to 49 s.", "Together these used 30 vCPU-minutes."]}}